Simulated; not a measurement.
{"formula": "Co4Pd2Pt", "space_group": "Cmmm", "property": "magnetocrystalline anisotropy and orbital moments", "method": {"name": "r²SCAN with spin–orbit coupling, in the projected form, by second variation, summed by tetrahedra", "program": "dft", "known_error": "On 20 ferromagnetic metals in our tests, given their measured structures and orders, it had the measured easy direction for 16 and the anisotropy constant within a factor of two for 10, but another order can reverse its sign. r²SCAN has no unique form for spins that can tilt. On 60 random magnets with small cells, in the DFT code but with smearing, older PAW data and coarser k-meshes, the spin–orbit part in its multicollinear form, which we trust less, differed from the projected form's by a median of 21%, and had the other sign for 6. In the projected form, second variation came within 10% of self-consistent runs for 56 of the 58 of those that had both."}, "notes": ["The anisotropy field is 2K/M, the magnetic hardness is √(K/μ₀M²), and the bound on the energy product is for a coercivity as large as that field.", "With so heavy an element, second variation can be a third off a self-consistent result.", "The anisotropy is for 0 K, and includes the dipolar energy. We haven't tested the orbital moments against measurements.", "An element's sites are numbered as they come in the structure.", "The remaining notes are on the crystal's structure and ground state.", "r²SCAN puts the magnetic metals Cr, Fe and Co too low in energy beside many of their compounds, so one that has been made can seem unstable, most of all where that element is among its competing phases.", "r²SCAN can give a metal moments that are too large, or that the real one lacks, and can choose the wrong order."], "values": {"anisotropy_constant_MJ_per_m3": 0.17, "anisotropy_energy_meV_per_magnetic_atom": 0.023, "easy_axis": "a", "hard_axis": "b", "direction_is_clear_of_the_k_point_error": true, "anisotropy_field_T": 0.37, "magnetic_hardness_parameter": 0.41, "bound_on_the_energy_product_kJ_per_m3": 222, "spin_magnetisation_T": 1.12, "orbital_moments_μB": {"spins along a": {"Co1": 0.066, "Co2": 0.074, "Pd": 0.032, "Pt": 0.095}, "spins along c": {"Co1": 0.066, "Co2": 0.074, "Pd": 0.029, "Pt": 0.096}}}, "structure": {"cell": {"a": 2.647, "b": 25.938, "c": 2.644}, "sites": [["Co", "4i", 0, 0.0725, 0], ["Co", "4j", 0, 0.3664, 0.5], ["Pd", "4i", 0, 0.204, 0], ["Pt", "2c", 0.5, 0, 0.5]], "relaxed_in": "r²SCAN", "starting_structure": "a calculated one from the Alexandria database"}, "ground_state": {"method": "r²SCAN", "program": "dft", "energy_above_hull_meV_per_atom": 102, "magnetic_order": "ferromagnetic"}, "notes_on_the_results": {"notes": ["Spin–orbit coupling is added to the collinear state by second variation. In r²SCAN the spin moments within atomic spheres are Co1 2.08, Co2 2.11, Pd 0.28, Pt 0.34 μB. The magnetic atoms are taken to be those of Co1 and Co2.", "The easiest direction is a. Spins along c cost 0.0234 meV per magnetic atom more, and along b, the hardest, 0.1902. The barrier between the first two is K = 0.165 MJ/m³, to within about 0.058 from the k-points and how they are summed.", "In meV per magnetic atom, the energy along c less that along a is made of +0.0117 from spin–orbit coupling in second variation with smearing, +0.0117 from removing the smearing and −0.0001 from the dipolar fields between the atoms (without a sample's shape). Half the change in each element's spin–orbit energy is Co +0.0066, Pd +0.0313, Pt −0.0208. That splits what two elements cause together equally between them, and would add up to the first part if second order were exact. The shares leave out what removing the smearing adds, so they are at best a rough guide to which element causes the anisotropy.", "Orbital moments are means over a site's atoms, projected on orthogonalised (Löwdin) atomic orbitals, in second variation, and positive where parallel to the atom's spin.", "The dipolar part is summed over the spin density of the run without spin–orbit coupling. It leaves out each atom's field on itself, taking an atom to be all the points that lie nearest to it. With touching spheres as the atoms, it would be +0.0000 meV per magnetic atom, in place of −0.0001.", "In its projected form, r²SCAN sees the spin density only along the direction that is being tested, so a tilt of the spins away from that direction has no exchange field.", "The finest k-mesh has 13,068 points. The directions' energies are summed on it by tetrahedra, which have no smearing but converge more slowly with the k-mesh. The density, the spin and orbital moments and the elements' shares have a Gaussian smearing of 0.1 eV. The PAW data and the cutoff, of 627 eV, are the defaults of the DFT code."]}, "run_times": {"this_property": ["r²SCAN single point (7 atoms, 484 k-points, spin-polarised): 63 s on 4 vCPUs (Intel Xeon).", "NumPy and SciPy, dipolar sum over the spin density: 5 s on 4 vCPUs (Intel Xeon).", "r²SCAN single point with force-theorem magnetic anisotropy, continued from the converged state, 3 runs (7 atoms, 484 k-points, spin-polarised): from 2.2 min to 15 min (13,068-point k-mesh for the non-self-consistent bands) on 4 vCPUs (Intel Xeon), summing to 23 min.", "Together these used 98 vCPU-minutes."]}}